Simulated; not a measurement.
{"material": "amorphous B₅₀Y₃₂Al₁₈ oxynitride with 20% N", "nominal_atomic_percent": {"Al": 7.62, "B": 21.15, "N": 11.54, "O": 46.15, "Y": 13.54}, "how_its_cells_were_made": "The learned potential PET-MAD-S 1.6 cooled 6 melts of about 104 atoms (starting temperature 3600 to 3700 K) at 99 to 100 K/ps, with its pressure corrected to DFT's, to 45% of their starting temperature, and then to 300 K in a few ps. VASP, in r²SCAN+rVV10 without spin, then relaxed each glass's atoms and volume at 0 K. Springs kept the hot anions from pairing. So fast a quench leaves more disorder than a real glass has, and the composition may really crystallise or unmix.", "caution": "Some of these results are doubtful; see the notes after them.", "cells": 6, "density": {"method": "The volume that VASP's r²SCAN+rVV10 gave after the learned potential's quench.", "known_error": "It was 4% from the measured density (root mean square) in 45 oxide glasses and dense films.", "g_per_cm3": 3.56}, "thermal_conductivity": {"method": "Calculated by the harmonic theory of Allen and Feldman, in r²SCAN+rVV10 without spin, by our plane-wave PAW DFT code. That relaxed each cell's atoms again at its volume, to 0.003 eV/Å, and found its force constants by perturbation theory, at 500 eV and Γ. They were interpolated to 4×4×4 wavevectors, with the long-ranged forces of the Born charges. A mode's diffusivity sums its couplings to the others by the heat flux, and we gave that sum's delta function a Gaussian's standard deviation of 1.4 to 1.5 meV, which is four spacings of the lower half of the modes. The modes have Bose–Einstein statistics, and the structure is frozen at every temperature. Anharmonicity, the long free paths of sound waves, any electrons' heat and a film's interfaces are left out.", "known_error": "It usually reads low, and it failed its check on films. For about 55 bulk oxide glasses at room temperature, it gave a median 0.8 of the measured value, and 0.65 to 1.1 for eight in ten. About a quarter of those were measured as diffusivities, which we multiplied by our own heat capacities. For 19 oxide and nitride films the median was 0.8 too, but that range was 0.5 to 1.6, and it predicted the changes between one laboratory's films no better than assuming none. In–Zn and In–Ga–Zn oxides read 0.45 to 0.75, and no oxide of Hf or Zr could be checked. Other temperatures are nearly unchecked, and the cold values can be much lower still, as Si₃N₄'s was at 100 K.", "numerical_tests": "In tests on three to fourteen oxide cells each, other k-points, a higher cutoff or HSE06 moved the value at 300 K by under 2%. Twice the atoms moved Al₂O₃'s by 2%, and SiO₂'s by −1 ± 8%. VASP's force constants, with our own sum, agreed within 3% in two cells.", "at_300_k_w_per_m_k": 0.724, "its_standard_error_over_the_cells": 0.02, "by_cell_at_300_k_w_per_m_k": {"1": 0.694, "2": 0.706, "3": 0.776, "4": 0.771, "5": 0.687, "6": 0.712}, "thermal_diffusivity_at_300_k_mm2_per_s": 0.337, "by_temperature_w_per_m_k": {"100 K": 0.388, "150 K": 0.524, "200 K": 0.615, "250 K": 0.678, "300 K": 0.724, "400 K": 0.786, "500 K": 0.825, "600 K": 0.85}}, "minimum_thermal_conductivity": {"method": "Cahill and Pohl's formula, for comparison, with the speeds of sound from Voigt's averages of VASP's r²SCAN+rVV10 elastic constants. For those a learned potential proposed how the ions follow a strain.", "known_error": "For about 75 oxides and nitrides, the value at 300 K was a median 1.0 times the measured one, and 0.7 to 1.6 for eight in ten. Such cells' Young's moduli average about a fifth under the measured ones, so the speeds are probably a tenth low.", "longitudinal_and_transverse_speeds_km_per_s": [6.09, 3.12], "at_300_k_w_per_m_k": 1.1, "at_high_temperature_w_per_m_k": 1.3}, "thermodynamics": {"method": "Our harmonic sums over the same r²SCAN+rVV10 modes of our DFT code, at constant volume.", "known_error": "They weren't checked against measurements. They leave out anharmonicity, expansion, the glass transition and the configurational entropy.", "heat_capacity_j_per_g_k": {"100 K": 0.228, "150 K": 0.351, "200 K": 0.452, "250 K": 0.536, "300 K": 0.604, "400 K": 0.707, "500 K": 0.777, "600 K": 0.825}, "vibrational_entropy_at_300_k_j_per_k_and_mole_of_atoms": 15.0, "zero_point_energy_mev_per_atom": 102.0}, "vibrations": {"method": "Our sums over the same harmonic r²SCAN+rVV10 modes and Allen–Feldman diffusivities of our DFT code, with the cells pooled. A participation ratio is 1 where all atoms share a mode's energy equally.", "known_error": "They weren't checked against measurements. In four cells of various glasses, VASP's wavenumbers agreed within about 5 cm⁻¹ (root mean square). So small a cell describes the lowest band poorly, and overstates a localised mode's participation ratio.", "columns": ["per cent of the modes", "their mean diffusivity in mm²/s", "per cent of the conductivity at 300 K", "their mean participation ratio at Γ", "per cent of the infrared intensity at Γ, by the Born charges of every cell"], "by_wavenumber_per_cm": {"0 to 100": [5.6, 0.738, 19.6, 0.21, 0.5], "100 to 200": [14.4, 0.473, 31.5, 0.31, 3.0], "200 to 300": [14.3, 0.337, 20.8, 0.38, 6.2], "300 to 400": [11.0, 0.276, 11.7, 0.34, 6.8], "400 to 500": [8.5, 0.226, 6.4, 0.28, 6.0], "500 to 600": [7.9, 0.187, 4.2, 0.26, 5.7], "600 to 700": [8.5, 0.14, 2.7, 0.24, 6.0], "700 to 800": [7.9, 0.121, 1.8, 0.19, 7.2], "800 to 900": [3.8, 0.078, 0.4, 0.13, 4.0], "900 to 1000": [3.4, 0.037, 0.1, 0.09, 4.2], "1000 to 1100": [2.3, 0.051, 0.1, 0.08, 5.0], "1100 to 1200": [2.7, 0.079, 0.1, 0.08, 8.0], "1200 to 1300": [3.9, 0.125, 0.2, 0.09, 12.9], "1300 to 1400": [3.3, 0.181, 0.2, 0.08, 13.5], "1400 to 1500": [1.9, 0.176, 0.1, 0.06, 7.7], "1500 to 1600": [0.4, 0.083, 0.0, 0.04, 1.5], "1800 to 1900": [0.2, 0.026, 0.0, 0.02, 0.9], "1900 to 2000": [0.2, 0.025, 0.0, 0.02, 1.0]}}, "dielectric_response": {"method": "Perturbation theory in r²SCAN+rVV10 by our DFT code, on a shifted 2×2×2 mesh, with the ions' part from the harmonic modes at Γ. One soft mode can dominate that part in a cell, so these are medians over every cell.", "known_error": "These weren't themselves checked against measurements. In 356 oxide cells both constants were a median 2% above those of a method in VASP, whose static constant erred by about 25% against measured oxides. That one was 1.6 to 1.8 times too high for five of nine films with much La or Zr, and only 0.4 to 0.6 of the four highest measured constants, those of Nb₂O₅, SrTa₂O₆, LaLuO₃ and a bismuth borate.", "electronic_dielectric_constant": 3.27, "static_dielectric_constant": 10.3, "mean_born_charges_e": {"Al": 2.76, "B": 2.1, "N": -2.15, "O": -1.96, "Y": 3.69}}, "notes_on_the_results": {"caution": ["In these cells, as last relaxed in r²SCAN+rVV10 by our DFT code, boron has only two neighbours within 2 Å at 6 of 132 sites. The learned potential's fast quench often leaves such atoms, which a real glass needn't have. In r²SCAN+rVV10, cells with them typically have a harmonic mode at 1,800 to 2,100 cm⁻¹, which cells without them lack."]}, "run_times": ["r²SCAN+rVV10 relaxation, perturbation theory with a field and Allen–Feldman sums in our DFT code, 6 runs (104 atoms): 272 to 477 s each on 16 vCPUs (AMD EPYC, Intel Xeon)."]}